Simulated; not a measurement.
{"formula": "Ni3TiSb2(PO4)6", "space_group": "R3", "property": "magnetic ground state among collinear orders", "method": {"name": "r²SCAN+U (U = 2.4 eV on Ni and 1.4 eV on Ti)", "program": "dft", "known_error": "On oxides and halides with a U in our tests, it told rightly whether a magnet has a net moment or is an antiferromagnet in 158 of 184, missed measured ordered moments by 0.3 μB on average, and gave an order to 10 of 11 that really have none. Its competing phases and elements may have used any of our builds. Put on one zero, their energies agreed within 0.13 meV per atom in nine of ten, but about one magnetic run in fifty ended in another state."}, "notes": ["The moments are spins alone, and a site's is that within a sphere whose radius is about 0.4 of its atom's shortest bond.", "A label such as Ni1 counts that element's sites, in the structure's order.", "The values with spin–orbit coupling rest on a further run, with no atom moved and the spins started along c. All the others leave it out.", "In our tests on oxides of divalent Mn or Ni, the gap in r²SCAN with a U was mostly too narrow, by up to 1.8 eV."], "caution": "Some of these results are doubtful; see the notes after them.", "structure": {"cell": {"a": 8.617, "c": 20.993}, "sites": [["Ni", "3a", 0, 0, 0], ["Ni", "3a", 0, 0, 0.1968], ["Ni", "3a", 0, 0, 0.4968], ["Ti", "3a", 0, 0, 0.7061], ["Sb", "3a", 0, 0, 0.3509], ["Sb", "3a", 0, 0, 0.8633], ["P", "9b", 0.0012, 0.7056, 0.0941], ["P", "9b", 0.044, 0.372, 0.2682], ["O", "9b", -0.0015, 0.7914, 0.1561], ["O", "9b", -0.0047, 0.7931, 0.0341], ["O", "9b", -0.0113, 0.8164, 0.7644], ["O", "9b", 0.0147, 0.1953, 0.6592], ["O", "9b", 0.0313, 0.1835, 0.2823], ["O", "9b", 0.1357, 0.4525, 0.2069], ["O", "9b", 0.1504, 0.4874, 0.597], ["O", "9b", 0.1808, 0.6919, 0.0864]], "relaxed_in": "r²SCAN+U (U = 2.4 eV on Ni and 1.4 eV on Ti)", "starting_structure": "a calculated one from the Materials Project"}, "values": {"magnetic_order": "ferrimagnetic", "kind_of_order_is_decided_in_this_method": true, "net_moment_μB_per_formula_unit": 2.0, "magnetisation_T": 0.052, "site_moments_μB": {"Ni1": -1.69, "Ni2": 1.73, "Ni3": 1.73}, "with_spin_orbit": {"sizes_of_spin_moments_μB": {"Ni": 1.71}, "net_spin_moment_μB_per_formula_unit": 2.0}, "without_it_on_the_same_k_points": {"sizes_of_spin_moments_μB": {"Ni": 1.72}, "net_spin_moment_μB_per_formula_unit": 2.0}, "list_of_orders": [{"order": "the ground state's order (spins opposed in all of the Ni1–Ni2 pairs at 4.13 Å, none of the Ni2–Ni3 pairs at 5.02 Å and all of the Ni1–Ni2 pairs at 5.74 Å)", "energy_meV_per_magnetic_atom": -3.1}, {"order": "spins opposed in none of the Ni1–Ni2 pairs at 4.13 Å, all of the Ni2–Ni3 pairs at 5.02 Å and none of the Ni1–Ni2 pairs at 5.74 Å", "energy_meV_per_magnetic_atom": -3.0}, {"order": "spins opposed in all of the Ni1–Ni2 pairs at 4.13 Å, 1/3 of the Ni2–Ni3 pairs at 5.02 Å and 1/3 of the Ni1–Ni2 pairs at 5.74 Å", "energy_meV_per_magnetic_atom": -2.1}, {"order": "parallel spins", "energy_meV_per_magnetic_atom": 0}]}, "ground_state": {"method": "r²SCAN+U", "program": "dft", "energy_above_hull_meV_per_atom": 120}, "notes_on_the_results": {"notes": ["By their coarse meshes of k-points, the list's energies can be several meV off.", "Spins are opposed in all of the Ni1–Ni2 pairs at 4.13 Å and in none of the Ni2–Ni3 pairs at 5.02 Å.", "This is the lowest state found from 17 collinear starts. The list's distances and energies, per Ni, are from rougher runs with fewer k-points, on the structure relaxed from parallel spins. With the full k-points, and relaxed only where that promised a gain, this state lies 3.1 meV per Ni below parallel spins. Relaxing this order promised next to no gain, so its structure is the one to which the parallel start relaxed. The list leaves out further states, from −2.0 up."]}}